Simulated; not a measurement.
{"formula": "K2S3", "space_group": "Cmc2_1", "property": "Seebeck coefficient against doping and temperature", "of": {"carriers": "electrons"}, "method": {"name": "Boltzmann equation at a constant relaxation time, on HSE06's bands with spin–orbit coupling, as our own script fitted them to its levels and r²SCAN's", "program": "The DFT code and BoltzTraP2 26.3.1", "known_error": "In our only tests with gaps over 1 eV in r²SCAN, on three oxides and TiCoSb, whose gaps reach 2.2 eV, it fell short of all 14 measured coefficients, typically by a third."}, "notes": ["BoltzTraP2 interpolated the bands from 246 k-points that symmetry leaves distinct, and misses further points near the edges by about 1 meV.", "Each mass is that of one parabolic band with as many electrons and the same conductivity or Seebeck coefficient.", "While one sign of carrier conducts, the coefficient depends on how the relaxation time changes with energy, and not on its length. The second set of values has scattering in proportion to the density of states, which in doped crystals missed measurements by more, nearly always falling short, and sometimes had the wrong sign.", "The highest power factor is sought among the dopings of 10¹⁷ to 10²¹ per cm³ that give the coefficient the carriers' own sign, and leave the Fermi level within 0.5 eV of the gap.", "Doping only moves the Fermi level in the static crystal's bands, which is crude at 10²¹ per cm³. Phonon drag and polarons are left out, and whether the crystal can be so doped or so heated isn't calculated.", "The remaining notes are on the crystal's structure and ground state.", "The gap in r²SCAN+rVV10 is typically 20 to 30% too narrow, by our tests."], "caution": "Some of these results are doubtful; see the notes after them.", "structure": {"cell": {"a": 7.263, "b": 9.904, "c": 7.325}, "sites": [["K", "4a", 0, 0.077, 0], ["K", "4a", 0, 0.395, 0.2266], ["S", "4a", 0, 0.2956, 0.6811], ["S", "8b", 0.2298, 0.341, 0.8424]], "relaxed_in": "r²SCAN+rVV10", "starting_structure": "a measured one from the Crystallography Open Database"}, "values": {"net_doping_per_cm3": [1e+18, 1e+19, 1e+20, 1e+21], "seebeck_coefficient_microvolt_per_K": {"300 K": [-488, -293, -122, -27], "600 K": [-583, -386, -198, -55], "900 K": [-635, -437, -244, -78]}, "seebeck_coefficient_with_scattering_by_density_of_states_microvolt_per_K": {"300 K": [-435, -242, -81, -21], "600 K": [-527, -330, -148, -41], "900 K": [-583, -386, -197, -58]}, "seebeck_coefficient_by_axis_microvolt_per_K": {"a": {"300 K": [-489, -294, -123, -28], "600 K": [-584, -387, -200, -54], "900 K": [-637, -439, -246, -76]}, "b": {"300 K": [-482, -286, -107, 7], "600 K": [-550, -352, -157, 4], "900 K": [-584, -386, -188, -9]}, "c": {"300 K": [-488, -292, -121, -28], "600 K": [-583, -385, -198, -59], "900 K": [-637, -439, -246, -85]}}, "conductivity_over_relaxation_time_1e18_per_ohm_m_s": {"300 K": [0.048, 0.48, 4.7, 38], "600 K": [0.046, 0.45, 4.4, 37], "900 K": [0.043, 0.43, 4.2, 36]}, "conductivity_over_relaxation_time_by_axis_1e18_per_ohm_m_s": {"a": {"300 K": [0.097, 0.96, 9.4, 79], "600 K": [0.092, 0.92, 9.0, 77], "900 K": [0.088, 0.87, 8.6, 74]}, "b": {"300 K": [0.0055, 0.055, 0.51, 1.2], "600 K": [0.0045, 0.045, 0.4, 1.2], "900 K": [0.0035, 0.035, 0.31, 1.2]}, "c": {"300 K": [0.043, 0.43, 4.1, 33], "600 K": [0.04, 0.4, 3.9, 33], "900 K": [0.038, 0.38, 3.7, 33]}}, "fermi_level_above_the_conduction_band_bottom_eV": {"300 K": [-0.08, -0.02, 0.07, 0.32], "600 K": [-0.22, -0.1, 0.04, 0.32], "900 K": [-0.38, -0.2, -0.01, 0.31]}, "conductivity_mass_in_electron_masses": {"300 K": [0.58, 0.59, 0.6, 0.75], "600 K": [0.62, 0.62, 0.63, 0.76], "900 K": [0.66, 0.66, 0.67, 0.78]}, "seebeck_mass_in_electron_masses": {"300 K": [0.96, 0.96, 0.99, 0.91], "600 K": [1.0, 1.0, 1.0, 0.92], "900 K": [1.0, 1.0, 1.0, 0.9]}, "highest_power_factor_over_relaxation_time_1e10_W_per_m_K2_s": {"300 K": 6.9, "600 K": 19, "900 K": 31}, "doping_at_that_power_factor_per_cm3": {"300 K": 9e+19, "600 K": 2e+20, "900 K": 3e+20}, "seebeck_coefficient_at_that_power_factor_microvolt_per_K": {"300 K": -126, "600 K": -141, "900 K": -155}, "gap_of_these_bands_eV": 2.36}, "ground_state": {"method": "r²SCAN+rVV10", "program": "dft", "energy_above_hull_meV_per_atom": 0, "magnetic_order": "none"}, "notes_on_the_results": {"notes": ["The bands are r²SCAN's, corrected by a fit to HSE06's own levels at 42 k-points. Near the edges the fit misses a point that is left out of it by about 1 meV, on average.", "The bands have a gap of 2.36 eV, against a gap of 1.59 eV in r²SCAN with spin–orbit coupling.", "Within 0.3 eV of their bottom, the conduction bands have minima at the zone-boundary point k = (0, 1, 0) (one valley). Here k is in the reciprocal axes of the conventional cell. Valleys with a barrier of under 15 meV between them count as one.", "The values without an axis are for grains of all orientations side by side. It can conduct under 5% as well along b as it does at best, so the coefficient there is of little use.", "The remaining notes are on the crystal's structure and ground state.", "Learned potentials relaxed some other structures of this formula and put them higher, and DFT didn't calculate them, so one may still be lower."]}, "run_times": {"this_property": ["r²SCAN single point, 2 runs (10 atoms): 11 s (48 k-points) and 20 s (144 k-points) on 4 vCPUs.", "r²SCAN single point with band energies, 3 runs (10 atoms, 48 k-points): from 9 s (bands at 17 k-points) to 15 s (bands at 53 k-points) on 4 vCPUs (AMD EPYC), summing to 35 s.", "r²SCAN+SOC single point with band energies, 5 runs (10 atoms, 48 k-points): from 9 s (bands at 8 k-points) to 34 s (bands at 128 k-points) on 16 vCPUs (AMD EPYC), summing to 99 s.", "Gaussian-process model of a hybrid's correction to the bands, 3 runs: 1 to 2 s each on 4 vCPUs (Intel Xeon), summing to 5 s.", "HSE06+SOC single point with band energies, 2 runs (10 atoms, 3×3×3 k-mesh, light settings): 1.8 min (bands at 15 k-points) and 1.9 min (bands at 19 k-points) on 16 vCPUs (AMD EPYC).", "BoltzTraP2, band interpolation and Boltzmann transport (10 atoms, 12 bands, 246 irreducible k-points): 4 s on 4 vCPUs (Intel Xeon).", "BoltzTraP2, band interpolation and search for valleys (10 atoms, 12 bands, 246 irreducible k-points): 2 s on 4 vCPUs (Intel Xeon).", "Together these used 90 vCPU-minutes."]}}